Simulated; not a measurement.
{"formula": "Rb4Pt2AsP", "space_group": "Amm2", "property": "magnetic ground state among collinear orders", "method": {"name": "r²SCAN+rVV10", "program": "dft", "known_error": "On metals with no moment on V to Ni or in an f shell in our tests, it told rightly whether a magnet has a net moment or is an antiferromagnet in 4 of 7, gave moments to 7 of 18 that have no magnetic order, and made weak magnets' moments several times too large. Its competing phases and elements may have used any of our builds. Put on one zero, their energies agreed within 0.13 meV per atom in nine of ten, but about one magnetic run in fifty ended in another state."}, "notes": ["The moments are spins alone, and a site's is that within a sphere whose radius is about 0.4 of its atom's shortest bond.", "The values with spin–orbit coupling rest on a further run, with no atom moved and the spins started along c. All the others leave it out.", "r²SCAN+rVV10 can give a metal moments that are too large, or that the real one lacks, and can choose the wrong order."], "caution": "Some of these results are doubtful; see the notes after them.", "values": {"magnetic_order": "antiferromagnetic", "kind_of_order_is_decided_in_this_method": false, "net_moment_μB_per_formula_unit": 0.0, "site_moments_μB": {"Pt": [0.15, -0.15], "As": [0.08, -0.08], "P": [0.15, -0.15]}, "with_spin_orbit": {"sizes_of_spin_moments_μB": {"P": 0.14}}, "without_it_on_the_same_k_points": {"sizes_of_spin_moments_μB": {"P": 0.15}}, "list_of_orders": [{"order": "parallel spins", "energy_meV_per_magnetic_atom": 0}, {"order": "the ground state's order (spins opposed in none of the Pt–Pt pairs at 2.86 Å and all of the P–Pt pairs at 5.72 Å)", "energy_meV_per_magnetic_atom": 0.1}, {"order": "spins opposed in none of the Pt–Pt pairs at 2.86 Å and half of the P–Pt pairs at 5.72 Å", "energy_meV_per_magnetic_atom": 0.3}]}, "structure": {"cell": {"a": 5.763, "b": 10.205, "c": 7.8}, "sites": [["Rb", "4d", 0, 0.1709, 0], ["Rb", "4e", 0.5, 0.1731, 0.2991], ["Pt", "4c", 0.2479, 0, 0.6571], ["As", "2a", 0, 0, 0.4009], ["P", "2b", 0.5, 0, 0.8846]], "relaxed_in": "r²SCAN+rVV10", "starting_structure": "a calculated one from the Open Quantum Materials Database"}, "ground_state": {"method": "r²SCAN+rVV10", "program": "dft", "energy_above_hull_meV_per_atom": 15}, "notes_on_the_results": {"notes": ["By their coarse meshes of k-points, the list's energies can be several meV off.", "The magnetic order is undecided, since the lowest states are too close to rank with confidence. One of them has a net moment of 1.0 μB per formula unit, and the values are for another. Spins are parallel out to 5.76 Å, and opposed in all of the Pt–Pt pairs at 6.42 Å and in all at 7.03 Å. The spins form alternating (010) layers, 5.1 Å apart.", "This is the lowest state found from eight collinear starts. The list's distances and energies, per Pt, are from rougher runs with fewer k-points, on the structure relaxed from parallel spins. With the full k-points, and relaxed only where that promised a gain, this state lies 0.9 meV per Pt below parallel spins. Relaxing this order promised next to no gain, so its structure is the one to which the parallel start relaxed. The list leaves out further states, from +4.4 up.", "Spin–orbit coupling takes the ground state's density of states at the Fermi level from 0.19 to 0.25 per eV per atom."]}}